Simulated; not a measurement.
{"formula": "FeTa2O6", "space_group": "P4_2/mnm", "property": "refractive index and optical absorption", "method": {"name": "r²SCAN+U by independent particles, moved to HSE06's gap, without excitons, local fields, phonons or spin–orbit coupling", "program": "dft", "known_error": "We have no test on magnets, and in our tests on 54 other crystals with direct gaps over 1.2 eV, it missed the refractive index measured below the gap by 3% on average."}, "notes": ["In a magnet one shift for all transitions is crude, and those within an ion's own shell, which colour many such crystals, are missing.", "The onsets share the error of HSE06's gap. In our tests on 44 magnetic insulators of 3d metals, HSE06 missed the measured gap, mostly an edge of absorption, by 0.7 eV on average, and was usually too wide.", "The remaining notes are on the crystal's structure and ground state.", "In our tests on oxides, the gap in r²SCAN with a U missed measured ones by 0.5 eV on average, and was about as often too wide as too narrow.", "r²SCAN+U can choose the wrong magnetic order, or give one to a crystal that really has none."], "values": {"refractive_index_at_long_wavelengths": 2.24, "electronic_permittivity": 5.02, "refractive_index_at_589_nm": 2.33, "refractive_index_at_589_nm_by_polarisation": {"across c": 2.3, "along c": 2.39}, "birefringence_at_long_wavelengths": 0.075, "birefringence_at_589_nm": 0.091, "abbe_number": null, "onset_of_direct_absorption_at_1_per_μm_eV": 3.09, "onset_above_band_gap_eV": 0.5, "onset_of_direct_absorption_at_10_per_μm_eV": 3.87, "direct_absorption_at_589_nm_per_μm": 0, "efficiency_of_an_ideal_solar_cell_0.5_μm_thick_by_direct_absorption_percent": 4.1}, "measured": ["Measured: refractive index 2.27 (tapiolite, at 671 nm).", "Measured: refractive index 2.27 (tapiolite, single crystal, at 589 nm, in the basal plane).", "Measured: refractive index 2.42 (tapiolite, single crystal, at 671 nm, along c, natural mineral, Li light).", "Measured: refractive index 2.42 (tapiolite, single crystal, at 589 nm, along c).", "Measured: refractive index 2.27 (tapiolite, single crystal, at 671 nm, in the basal plane, natural mineral, Li light)."], "structure": {"cell": {"a": 4.77, "c": 9.203}, "sites": [["Fe", "2a", 0, 0, 0], ["Ta", "4e", 0, 0, 0.3307], ["O", "4f", 0.3116, 0.3116, 0], ["O", "8j", 0.2932, 0.2932, 0.32]], "relaxed_in": "r²SCAN+U (U = 2.5 eV on Fe)", "starting_structure": "a measured one from the Crystallography Open Database"}, "ground_state": {"method": "r²SCAN+U", "program": "dft", "energy_above_hull_meV_per_atom": 0, "magnetic_order": "antiferromagnetic"}, "notes_on_the_results": {"notes": ["Every transition is moved up by 0.50 eV, which makes the least direct gap 2.63 eV, as in HSE06. The band gap in HSE06 is 2.58 eV, and without phonons nothing is absorbed between the two.", "The transition across r²SCAN+U's least direct gap is forbidden or nearly so: its Kane energy 2|p|²/m is under 0.01 eV. The first transition at that point whose mean Kane energy is 1 eV or more lies 1.92 eV higher.", "Direct absorption that is under 1 per μm, but can still matter in a thick piece, begins at the least direct gap of 2.63 eV.", "Some polarisation reaches 1 per μm at 2.90 eV, and at 3.68 eV all of them do, a spread of 0.79 eV. By axis, it is first reached at 3.68 eV across c and 2.90 eV along c.", "Up to 10 eV, the mean ε₂, smoothed, has peaks of 0.66 at 3.4 eV and 7.0 at 5.5 eV.", "The mean index rises by 0.0803 from 656 to 486 nm, for an Abbe number of 16.6, which doesn't count, since the crystal absorbs at or near those wavelengths.", "Sunlight (AM1.5G) offers 5.2 mA/cm² above the band gap of 2.58 eV, of which a film 500 nm thick on a mirror, with no reflection at its front, absorbs 2.0. With only the radiative loss of a perfect absorber with that gap, a film's efficiency would be 4.1%."]}, "run_times": {"this_property": ["HSE06 single point with band energies, 2 runs (36 atoms, 45 k-points, bands at 6 k-points, spin-polarised): 6.4 to 11 min each on 32 vCPUs.", "PBEsol+U single point, 2 runs (36 atoms, 12 k-points, spin-polarised): 41 to 43 s each on 4 vCPUs (AMD EPYC).", "PBEsol+U search for the lowest filling of the orbitals (36 atoms, 12 k-points, spin-polarised, light settings): 3.0 min on 4 vCPUs (AMD EPYC).", "r²SCAN+U single point with independent-particle optics, 2 runs (36 atoms, 96 k-points, spin-polarised): 94 s (1 k-point for the optics, 109 empty bands) and 44 min (156 empty bands) on 16 vCPUs.", "Together these used 22 vCPU-hours."]}}